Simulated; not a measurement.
{"formula": "Cs3ClF2", "space_group": "P-3m1", "property": "spin–orbit splittings at the band edges", "method": {"name": "r²SCAN with spin–orbit coupling", "program": "dft", "known_error": "In our tests on 11 semiconductors with no atom heavier than tellurium, r²SCAN's split-off energies were typically 5% under the measured ones (in Carrier and Wei, arXiv:cond-mat/0403409), while its gaps are usually too narrow, and its spin splittings have had only one test against measurement (Sakano et al., arXiv:1205.3005)."}, "notes": ["The bands, and so the gap, were made self-consistent with spin–orbit coupling, with no atom moved.", "The crystal has an inversion, which with time reversal keeps every level twofold, so no band's spins are split.", "The remaining notes are on the crystal's structure and ground state.", "The gap of a halide in r²SCAN+rVV10 is typically 25 to 35% too narrow, by our tests."], "structure": {"cell": {"a": 4.384, "c": 10.985}, "sites": [["Cs", "1a", 0, 0, 0], ["Cs", "2d", "1/3", "2/3", 0.2952], ["Cl", "1b", 0, 0, 0.5], ["F", "2d", "1/3", "2/3", 0.8523]], "relaxed_in": "r²SCAN+rVV10", "starting_structure": "a calculated one from the Open Quantum Materials Database"}, "values": {"r²SCAN_gap_without_the_coupling_eV": 5.68, "r²SCAN_gap_with_the_coupling_eV": 5.64, "valence_top_at": "Γ", "conduction_bottom_at": "Γ", "valence_spin_splitting_meV": 0, "valence_spin_splitting_coefficient_α_eV_Å": 0, "conduction_spin_splitting_meV": 0, "conduction_spin_splitting_coefficient_α_eV_Å": 0}, "ground_state": {"method": "r²SCAN+rVV10", "program": "dft", "energy_above_hull_meV_per_atom": 32, "magnetic_order": "none"}, "notes_on_the_results": {"notes": ["Without the coupling, neither edge is a threefold level that lies clear of the other bands, so no split-off energy is given."]}, "run_times": {"this_property": ["r²SCAN single point, 2 runs (6 atoms): 6 s (81 k-points) and 7 s (243 k-points) on 4 vCPUs (Intel Xeon).", "r²SCAN single point with band energies, 2 runs (6 atoms, 81 k-points): 5 s (bands at 4 k-points) and 16 s (bands at 57 k-points) on 4 vCPUs (Intel Xeon).", "r²SCAN+SOC single point with band energies (6 atoms, 81 k-points, with a search for the band edges over many further k-points): 5 s on 16 vCPUs (AMD EPYC).", "Together these used 3.6 vCPU-minutes."]}}